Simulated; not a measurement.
{"formula": "LaAgSe2", "space_group": "P2_1/c", "property": "electronic permittivity and Born charges", "method": {"name": "HSE06 perturbation theory, with the ions held, on the structure from r²SCAN+rVV10", "program": "dft", "known_error": "In our tests of HSE06 on 19 crystals without moments, the electronic permittivity was typically 2% from the measured one, and at worst 35% too low."}, "notes": ["The indices and the reflectance, at normal incidence, hold well below the gap and above the vibrations, and the polarisability is by Clausius and Mossotti's relation. A single permittivity is a mean over directions, and the single index and the reflectance follow from the mean electronic permittivity. The principal indices are listed lowest first, and the birefringence is their spread.", "Tensors have x along a and y in the plane of a and b, and a Born tensor is that of the atom at its site's listed position, with a row for each direction of the field. An element's sites are numbered in the structure's order.", "The structure's stability wasn't tested in HSE06.", "The remaining notes are on the crystal's structure and ground state.", "r²SCAN+rVV10 puts Cu's and Ag's filled d levels too high, so such a compound's gap is typically 0.6 to 1.1 eV too narrow, and can close."], "caution": "Some of these results are doubtful; see the notes after them.", "structure": {"cell": {"a": 7.015, "b": 7.709, "c": 7.458, "beta": 98.64}, "sites": [["Ag", "4e", 0.0821, 0.1635, 0.0457], ["La", "4e", 0.306, 0.5474, 0.2017], ["Se", "4e", 0.104, 0.6057, 0.794], ["Se", "4e", 0.4343, 0.2312, 0.9945]], "relaxed_in": "r²SCAN+rVV10", "starting_structure": "a calculated one from the Alexandria database"}, "values": {"electronic_permittivity": 8.05, "refractive_index": 2.84, "principal_refractive_indices": [2.776, 2.832, 2.903], "birefringence": 0.127, "reflectance_below_the_gap": 0.229, "electronic_polarisability_Å3_per_formula_unit": 16.7, "electronic_permittivity_tensor": [[7.71, 0, 0.09], [0, 8.02, 0], [0.09, 0, 8.41]], "born_charges_e": [{"site": "Ag", "mean": 0.97, "tensor": [[0.8, -0.01, 0.01], [-0.02, 0.86, -0.24], [0, -0.16, 1.25]]}, {"site": "La", "mean": 4.28, "tensor": [[4.11, 0.12, 0.09], [0.18, 4.48, 0.04], [0.11, -0.17, 4.25]]}, {"site": "Se1", "mean": -2.62, "tensor": [[-2.41, -0.43, -0.3], [-0.56, -2.51, 0.02], [-0.11, 0.13, -2.93]]}, {"site": "Se2", "mean": -2.63, "tensor": [[-2.5, -0.14, 0.2], [-0.13, -2.83, -0.17], [0.01, -0.25, -2.57]]}]}, "ground_state": {"method": "r²SCAN+rVV10", "program": "dft", "energy_above_hull_meV_per_atom": 0, "magnetic_order": "none"}, "notes_on_the_results": {"notes": ["Those differ slightly, which adds to the error of any difference between the runs, and can by itself fail a check.", "The field's k-mesh was a little too coarse. So HSE06's response is corrected by two thirds of the change that r²SCAN shows from that mesh to a converged one, since HSE06's electronic permittivity changed by about that share in our tests. Uncorrected, the mean electronic permittivity is 7.93.", "Where the gap without exact exchange is narrow or closed, as it is here, HSE06's electronic permittivity can be far off."]}, "run_times": {"this_property": ["HSE06 single point (16 atoms, 3×3×3 k-mesh): 47 s on 16 vCPUs (Intel Xeon).", "HSE06 DFPT permittivity and Born charges with their ground state (16 atoms, 3×3×3 k-mesh): 22 min on 32 vCPUs (Intel Xeon).", "r²SCAN DFPT permittivity and Born charges with their ground state (16 atoms, 3×3×3 k-mesh): 3.8 min on 16 vCPUs (Intel Xeon).", "r²SCAN DFPT permittivity and Born charges with their ground state (16 atoms, 60 k-points, further k-points of its own for the field's response): 2.7 min on 16 vCPUs (AMD EPYC).", "Together these used 14 vCPU-hours."]}}